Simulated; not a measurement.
{"formula": "MgCdIn2Cl6", "space_group": "P4mm", "property": "effective masses", "method": {"name": "r²SCAN+rVV10 without spin–orbit coupling or phonons, as the bare bands' conductivity masses, averaged over each edge's carriers at 300 K", "program": "The DFT code and BoltzTraP2 26.3.1", "known_error": "In our tests against HSE06 with spin–orbit coupling, r²SCAN's mean masses were 8% off for the electrons of 12 semiconductors and 13% off for the holes of nine, which were mostly too light."}, "notes": ["A carrier's mass is the harmonic mean over directions.", "The distance to the next band is the least at one k-point, among the states within 0.1 eV of the edge.", "Spin–orbit coupling splits a degenerate valence top, and can make the holes' density-of-states mass lighter.", "The remaining notes are on the crystal's structure and ground state.", "The gap of a halide in r²SCAN+rVV10 is typically 25 to 35% too narrow, by our tests."], "caution": "The crystal's structure or ground state is in some doubt; see the notes after the results.", "values": {"electron_mass_mₑ": 0.39, "electron_masses_by_direction_mₑ": {"in the ab plane": 0.4, "along c": 0.35}, "electron_density_of_states_mass_mₑ": 0.38, "effective_density_of_conduction_states_at_300_K_per_cm3": 5.9e+18, "conduction_bottom_at": "Γ", "distance_to_the_next_conduction_band_eV": 1.77, "hole_mass_mₑ": 1.4, "hole_masses_by_direction_mₑ": {"in the ab plane": 1.1, "along c": 2.9}, "hole_density_of_states_mass_mₑ": 2.6, "effective_density_of_valence_states_at_300_K_per_cm3": 1.1e+20, "valence_top_at": "M", "distance_to_the_next_valence_band_eV": 0.0}, "structure": {"cell": {"a": 7.143, "c": 5.076}, "sites": [["Mg", "1a", 0, 0, 0], ["Cd", "1b", 0.5, 0.5, 0.0028], ["In", "2c", 0.5, 0, 0.5641], ["Cl", "1a", 0, 0, 0.4874], ["Cl", "1b", 0.5, 0.5, 0.496], ["Cl", "4d", 0.2434, 0.2434, 0.9727]], "relaxed_in": "r²SCAN+rVV10", "starting_structure": "a calculated one from the Alexandria database"}, "ground_state": {"method": "r²SCAN+rVV10", "program": "dft", "energy_above_hull_meV_per_atom": 44, "magnetic_order": "none"}, "notes_on_the_results": {"notes": ["Two bands meet at the valence top, to within 5 meV.", "The remaining notes are on the crystal's structure and ground state.", "The crystal's relaxation moved far from the starting structure."]}, "run_times": {"this_property": ["r²SCAN+rVV10 single point with band energies (10 atoms, 48 k-points, bands at 30 k-points): 21 s on 4 vCPUs (Intel Xeon).", "r²SCAN+rVV10 single point with band energies, 5 runs (10 atoms, 48 k-points): from 15 s (bands at 104 k-points) to 27 s (bands at 320 k-points) on 16 vCPUs (Intel Xeon), summing to 1.7 min.", "BoltzTraP2, band interpolation and Boltzmann transport (10 atoms, 3 bands, 511 irreducible k-points): 11 s on 4 vCPUs (Intel Xeon).", "Together these used 30 vCPU-minutes."]}}